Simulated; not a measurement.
{"formula": "MgAl2Se4", "space_group": "I-4", "property": "band gap under pressure", "method": {"name": "r²SCAN+rVV10, from cells of slightly less and more volume with the shape and atoms relaxed, at 0 K", "program": "dft", "known_error": "In our tests of r²SCAN on nine mostly stiff crystals without moments, the gap's dE/d ln V was on average 1.0 eV from the measured one and its dE/dP 7 meV per GPa, though a soft crystal's error per GPa can be many times that."}, "notes": ["The remaining notes are on the crystal's structure and ground state.", "The gap in r²SCAN+rVV10 is typically 20 to 30% too narrow, by our tests."], "caution": "Some of these results are doubtful; see the notes after them.", "structure": {"cell": {"a": 5.733, "c": 10.701}, "sites": [["Mg", "2a", 0, 0, 0], ["Al", "2b", 0, 0, 0.5], ["Al", "2c", 0, 0.5, 0.25], ["Se", "8g", 0.2341, 0.2389, 0.6343]], "relaxed_in": "r²SCAN+rVV10", "starting_structure": "a calculated one from the Alexandria database"}, "values": {"gap_slope_with_pressure_meV_per_GPa": null, "gap_slope_with_log_volume_eV": null, "least_direct_gap_slope_with_log_volume_eV": null, "hydrostatic_bulk_modulus_GPa": 40.5}, "ground_state": {"method": "r²SCAN+rVV10", "program": "dft", "energy_above_hull_meV_per_atom": 0, "band_gap_eV": 3.34, "magnetic_order": "none"}, "notes_on_the_results": {"notes": ["With 2% less and more volume (steps of 0.02 in ln V), and the shape and atoms relaxed, the pressure changes by +0.83 and −0.78 GPa, which is a bulk modulus of 40.5 GPa. Each 1% of volume changes a by 0.38% and c by 0.24%.", "The r²SCAN+rVV10 gap changes by −38 meV when squeezed and by −14 meV when stretched. Those make no single slope. The squeezed side alone gives a dE/d ln V of 1.88 eV and the stretched side −0.71, and neither counts as a result.", "The least direct gap changes by −43 meV when squeezed and by −29 meV when stretched. Those make no single slope. The squeezed side alone gives a dE/d ln V of 2.13 eV and the stretched side −1.47, and neither counts as a result."]}, "run_times": {"this_property": ["r²SCAN+rVV10 relaxation in a fixed cell, 5 runs (7 atoms, 245 k-points): from 7 s (1 step) to 14 s (4 steps) on 16 vCPUs (AMD EPYC), summing to 53 s.", "r²SCAN+rVV10 single point with band energies, 3 runs (7 atoms, 4×4×4 k-mesh): from 13 s (bands at 47 k-points) to 13 s (bands at 46 k-points) on 4 vCPUs (AMD EPYC), summing to 39 s.", "Together these used 17 vCPU-minutes."]}}